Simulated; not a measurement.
{"formula": "YB6", "space_group": "Pm-3m", "property": "lattice thermal conductivity", "of": {"temperature_K": 600}, "method": {"name": "the phonons' Boltzmann equation with three-phonon, four-phonon and isotope scattering but none by electrons, and wave-like tunnelling between branches, on forces from r²SCAN", "program": "The DFT code, phono3py 4.13 and FourPhonon 1.3, with our own scripts for the force constants", "known_error": "In our tests near 300 K, some in PBEsol, crystals that were too anharmonic for this method or had imaginary modes came out at 0.3 to 4 times the measured value."}, "notes": ["In r²SCAN the crystal has no gap, or one of under 0.1 eV. Heat that electrons carry, which is most of a good metal's, is left out, and so is their scattering of phonons. In our test, InAs, InSb and black phosphorus, whose calculated gaps are under 0.1 eV, came within 13% of their measured conductivities. Cu, TiC and θ-TaN came within 15% of the lattice's part in published calculations that have that scattering, but W was 4 times as high. Al was about 2 to 3.5 times as high as published even without it.", "The supercells' electrons are smeared by 0.2 eV, which weakens any anomaly that comes from the Fermi surface.", "Wavevectors q are in the reciprocal axes of the conventional cell."], "caution": "Some of these results are doubtful; see the notes after them.", "structure": {"cell": {"a": 4.089}, "sites": [["Y", "1a", 0, 0, 0], ["B", "6f", 0.1989, 0.5, 0.5]], "relaxed_in": "r²SCAN", "starting_structure": "a calculated one from the Materials Project"}, "values": {"conductivity_W_per_m_K": null}, "ground_state": {"method": "r²SCAN", "program": "dft", "energy_above_hull_meV_per_atom": 13, "magnetic_order": "none"}, "notes_on_the_results": {"notes": ["The conductivity isn't settled, since the calculation gives its phonons a mean width of 18.2% of their frequencies, counting none as over 100%, which is too wide for the method, whose limit is 8%. That width may be the method's error, since the crystal has stiff bonds, with phonons up to 1345 cm⁻¹, and where such bonds swing, as in a molecular ion, this method can overstate four-phonon scattering. Without four-phonon scattering, whose calculated rates are unsure once they are so high, the mean width would be 2.3%. The fitted force constants give no imaginary phonon.", "The solution itself came to 5.76 W/(m K), as a mean over directions. That and the figures below may be far off, and count as no values. In our tests, crystals that were too anharmonic mostly came out at 0.4 to 0.9 times their measured conductivities, but CuI at 4 times. The force constants were fitted to the forces in 70 randomly displaced supercells, without the long-range forces of Born charges, which need a gap.", "The heat capacity is 3.45 MJ/(m³ K). In displacements as large as classical thermal motion's, the cubic forces are 20% of the harmonic ones. The strongest bonds set that figure, which says little of a loosely held atom. Over all the modes, most of which carry little heat, the phonons' widths are on average 18.2% of their frequencies, and would be 2.3% without four-phonon scattering. Four-phonon collisions make 23% of the scattering of those that carry the heat.", "Half of the heat is carried by phonons below 396 cm⁻¹, and nine tenths below 565, in a spectrum that reaches 1345 and whose widest gap runs from 989 to 1185. Half is carried by free paths of over 2.6 nm, in modes that hold 7.6% of the heat capacity. Half is carried by phonons that are faster than 6.3 km/s, and half by those that live longer than 0.46 ps. These medians follow whichever modes still carry the heat, so more scattering can raise them.", "By frequency, 52% of the heat is carried below 400 cm⁻¹, and from there, in steps of 100 cm⁻¹, the shares are 23, 18, 0, 1 and 5%, with 1% above 900. By branch, counted from the lowest at each wavevector, the first 6 carry 1, 0, 0, 11, 13 and 21%, and the other 15 together 54%.", "These are the 8 modes with the largest shares of the heat on this mesh of 1,331 wavevectors, each with its number of equivalent wavevectors, its frequency, speed and lifetime, and their joint share: branch 7 at q = (5/11, 4/11, 3/11), ×48, 467 cm⁻¹, 10 km/s, 0.75 ps, 3.2%; branch 7 at q = (5/11, 5/11, 3/11), ×24, 468 cm⁻¹, 11 km/s, 0.78 ps, 2.0%; branch 7 at q = (5/11, 5/11, 2/11), ×24, 391 cm⁻¹, 8.3 km/s, 1.2 ps, 1.8%; branch 7 at q = (5/11, 3/11, 2/11), ×48, 396 cm⁻¹, 6.3 km/s, 0.85 ps, 1.6%; branch 7 at q = (5/11, 3/11, 3/11), ×24, 442 cm⁻¹, 9.6 km/s, 0.76 ps, 1.5%; branch 7 at q = (5/11, 5/11, 4/11), ×24, 546 cm⁻¹, 9.5 km/s, 0.78 ps, 1.5%; branch 8 at q = (5/11, 4/11, 3/11), ×48, 528 cm⁻¹, 7.2 km/s, 0.65 ps, 1.4%; branch 7 at q = (4/11, 4/11, 3/11), ×24, 465 cm⁻¹, 9.3 km/s, 0.71 ps, 1.3%. The modes nearest Γ also stand for the longer waves that the mesh misses, so their shares, and those of the lowest frequencies, depend on the mesh. The four-phonon rates are sampled at random, so the lifetime and share of a mode that is scattered mostly that way can be far off.", "It would be 84% higher without four-phonon scattering, 7% higher with one isotope of each element, and 2% lower by relaxation times, which treat every collision as resisting the flow. The rise without four-phonon scattering is more than those collisions' share suggests, partly since it rests on modes with little other scattering, which are sampled coarsely. Tunnelling between modes gives 13% of it, or 0.73 W/(m K), which is left out of the shares of the heat above. Tunnelling isn't calculated again for any figure in grains, with one isotope or without four-phonon scattering. In grains of 100 nm, whose walls scatter every phonon, it is 5.61 W/(m K), or 97% as much.", "At 600 K its phonons are strongly damped. Heat then also shifts their frequencies, which is left out, and can change the value by a third or more. The widths and the four-phonon share may be too high, and the conductivity too low, since the crystal has stiff bonds, with phonons up to 1345 cm⁻¹, and where such bonds swing, as in a molecular ion, this method can overstate four-phonon scattering.", "In its harmonic spectrum, by frozen waves, a mode at Γ or on the zone's boundary is too soft, beside the calculation's noise, to be sure of its frequency or that it's real."]}, "run_times": {"this_property": ["Drawing of randomly displaced supercells: 1 s on 4 vCPUs (AMD EPYC).", "r²SCAN single point, 74 runs: from 3 s (21 atoms, 90 k-points) to 22 s (35 atoms, 120 k-points) on 16 vCPUs, summing to 9.4 min.", "phono3py and FourPhonon, phonon Boltzmann transport with three-phonon scattering and randomly sampled four-phonon processes, after a fit of force constants to given forces (7 atoms, 1,331 three-phonon q-points): 56 s on 16 vCPUs (AMD EPYC).", "Together these used 2.8 vCPU-hours."]}}